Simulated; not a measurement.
{"formula": "Cs2Rb3TlF6", "space_group": "C2/m", "property": "spin–orbit splittings at the band edges", "method": {"name": "r²SCAN with spin–orbit coupling", "program": "dft", "known_error": "In our tests on 11 semiconductors with no atom heavier than tellurium, r²SCAN's split-off energies were typically 5% under the measured ones (in Carrier and Wei, arXiv:cond-mat/0403409), while its gaps are usually too narrow, and its spin splittings have had only one test against measurement (Sakano et al., arXiv:1205.3005)."}, "notes": ["The bands, and so the gap, were made self-consistent with spin–orbit coupling, with no atom moved.", "The crystal has an inversion, which with time reversal keeps every level twofold, so no band's spins are split.", "Coordinates of k are in the reciprocal axes of the conventional cell.", "The remaining notes are on the crystal's structure and ground state.", "Without spin–orbit coupling, the gap in r²SCAN of a halide of Tl or Pb is typically about 10% too narrow.", "With spin–orbit coupling a gap in r²SCAN is usually too narrow, so it needn't be nearer the real one than the gap without."], "values": {"r²SCAN_gap_without_the_coupling_eV": 4.78, "r²SCAN_gap_with_the_coupling_eV": 4.46, "valence_top_at": "zone-boundary point k = (0.5, 0.5, −0.5)", "conduction_bottom_at": "zone-boundary point k = (0.5, 0.5, −0.5)", "valence_spin_splitting_meV": 0, "valence_spin_splitting_coefficient_α_eV_Å": 0, "conduction_spin_splitting_meV": 0, "conduction_spin_splitting_coefficient_α_eV_Å": 0}, "structure": {"cell": {"a": 17.725, "b": 4.062, "c": 8.153, "beta": 103.26}, "sites": [["Cs", "4i", 0.3342, 0, 0.1699], ["Rb", "2a", 0, 0, 0], ["Rb", "4i", 0.3347, 0, 0.6644], ["Tl", "2c", 0, 0, 0.5], ["F", "4i", 0.1614, 0, 0.0941], ["F", "4i", 0.1638, 0, 0.5693], ["F", "4i", 0.4964, 0, 0.7448]], "relaxed_in": "r²SCAN", "starting_structure": "a calculated one from the Alexandria database"}, "ground_state": {"method": "r²SCAN", "program": "dft", "energy_above_hull_meV_per_atom": 20, "magnetic_order": "none"}, "notes_on_the_results": {"notes": ["Without the coupling, neither edge is a threefold level that lies clear of the other bands, so no split-off energy is given."]}, "run_times": {"this_property": ["r²SCAN+SOC single point with band energies (12 atoms, 36 k-points, with a search for the band edges over many further k-points): 15 s on 16 vCPUs (Intel Xeon)."]}}